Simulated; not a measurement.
{"formula": "Cs3SiS3", "space_group": "C2/m", "property": "refractive index and optical absorption", "method": {"name": "r²SCAN+rVV10 by independent particles, moved to HSE06's gap, without excitons, local fields, phonons or spin–orbit coupling", "program": "dft", "known_error": "In our tests on 54 crystals with direct gaps over 1.2 eV, it missed the refractive index measured below the gap by 3% on average, while Abbe numbers were about a quarter too high, and absorption near the edge was often only half the measured."}, "notes": ["The onsets share the error of HSE06's gap. In our tests on 150 semiconductors to which it gave 1 to 4 eV, HSE06 missed the measured gap by 0.3 eV on average, and was up to about 1 eV too narrow in ionic ones.", "Coordinates of k are in the reciprocal axes of the conventional cell.", "The remaining notes are on the crystal's structure and ground state.", "The gap in r²SCAN+rVV10 is typically 20 to 30% too narrow, by our tests."], "structure": {"cell": {"a": 9.227, "b": 13.295, "c": 8.512, "beta": 115.41}, "sites": [["Cs", "4e", 0.25, 0.25, 0], ["Cs", "4h", 0, 0.1738, 0.5], ["Cs", "4i", 0.2681, 0, 0.3135], ["Si", "4i", 0.3915, 0, 0.8539], ["S", "4i", 0.1608, 0, 0.8607], ["S", "8j", 0.0898, 0.3681, 0.2828]], "relaxed_in": "r²SCAN+rVV10", "starting_structure": "a calculated one, made by putting other elements into a structure from the Materials Project or the Crystallography Open Database and relaxing it with the learned potential PET-OMat"}, "values": {"refractive_index_at_long_wavelengths": 1.96, "electronic_permittivity": 3.83, "refractive_index_at_589_nm": 2.02, "refractive_index_at_589_nm_by_polarisation": {"at 39° from c": 2.01, "at 13° from a": 2.03, "along b": 2.04}, "birefringence_at_long_wavelengths": 0.033, "birefringence_at_589_nm": 0.034, "abbe_number": 19, "onset_of_direct_absorption_at_1_per_μm_eV": 3.65, "onset_above_band_gap_eV": 0.22, "onset_of_direct_absorption_at_10_per_μm_eV": 4.29, "direct_absorption_at_589_nm_per_μm": 0, "efficiency_of_an_ideal_solar_cell_0.5_μm_thick_by_direct_absorption_percent": 0.6}, "ground_state": {"method": "r²SCAN+rVV10", "program": "dft", "energy_above_hull_meV_per_atom": 0, "magnetic_order": "none"}, "notes_on_the_results": {"notes": ["Every transition is moved up by 0.65 eV, which makes the least direct gap 3.65 eV, as in HSE06. The band gap in HSE06 is 3.44 eV, and without phonons nothing is absorbed between the two.", "The transition across r²SCAN+rVV10's least direct gap, at a point near k = (0.3, 1, −0.1), is weak: its Kane energy 2|p|²/m is 0.44 eV, as a mean over polarisations. The first transition at that point whose mean Kane energy is 1 eV or more lies 0.98 eV higher.", "Some polarisation reaches 1 per μm at 3.65 eV, and at 4.04 eV all of them do, a spread of 0.39 eV. The first polarisation lies perpendicular to the ab plane and the last along b, 90° apart.", "Up to 11 eV, the mean ε₂, smoothed by 0.1 eV, has a peak of 5.7 at 7.7 eV."]}, "run_times": {"this_property": ["HSE06 single point with band energies (14 atoms, 3×3×3 k-mesh, bands at 9 k-points): 32 s on 16 vCPUs (Intel Xeon).", "r²SCAN+rVV10 single point with independent-particle optics (14 atoms, 36 k-points, 18-point k-mesh for the optics, 130 bands, k·p interpolation between the k-points): 1.9 min on 4 vCPUs (Intel Xeon).", "r²SCAN+rVV10 single point with independent-particle optics (14 atoms, 36 k-points, 1 k-point for the optics, 33 empty bands): 64 s on 4 vCPUs (Intel Xeon).", "Together these used 20 vCPU-minutes."]}}